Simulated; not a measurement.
{"formula": "Ba3Ga2HfO8", "space_group": "P-3m1", "property": "spin–orbit splittings at the band edges", "method": {"name": "r²SCAN with spin–orbit coupling", "program": "dft", "known_error": "In our tests on 11 semiconductors with no atom heavier than tellurium, r²SCAN's split-off energies were typically 5% under the measured ones (in Carrier and Wei, arXiv:cond-mat/0403409), while its gaps are usually too narrow, and its spin splittings have had only one test against measurement (Sakano et al., arXiv:1205.3005)."}, "notes": ["The bands, and so the gap, were made self-consistent with spin–orbit coupling, with no atom moved.", "The crystal has an inversion, which with time reversal keeps every level twofold, so no band's spins are split.", "The remaining notes are on the crystal's structure and ground state.", "The gap in r²SCAN is typically 20 to 30% too narrow, by our tests."], "values": {"r²SCAN_gap_without_the_coupling_eV": 4.52, "r²SCAN_gap_with_the_coupling_eV": 4.52, "valence_top_at": "K", "conduction_bottom_at": "Γ", "valence_spin_splitting_meV": 0, "valence_spin_splitting_coefficient_α_eV_Å": 0, "conduction_spin_splitting_meV": 0, "conduction_spin_splitting_coefficient_α_eV_Å": 0}, "structure": {"cell": {"a": 5.815, "c": 7.457}, "sites": [["Ba", "1a", 0, 0, 0], ["Ba", "2d", "1/3", "2/3", 0.3344], ["Ga", "2d", "1/3", "2/3", 0.7756], ["Hf", "1b", 0, 0, 0.5], ["O", "2d", "1/3", "2/3", 0.0127], ["O", "6i", 0.1654, 0.8346, 0.667]], "relaxed_in": "r²SCAN", "starting_structure": "a calculated one from the Alexandria database"}, "ground_state": {"method": "r²SCAN", "program": "dft", "energy_above_hull_meV_per_atom": 47, "magnetic_order": "none"}, "notes_on_the_results": {"notes": ["Without the coupling, neither edge is a threefold level that lies clear of the other bands, so no split-off energy is given."]}, "run_times": {"this_property": ["r²SCAN+SOC single point with band energies (14 atoms, 48 k-points, with a search for the band edges over many further k-points): 11 s on 16 vCPUs (AMD EPYC)."]}}